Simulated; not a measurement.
{"material": "amorphous Hf₆₆Y₂₉Al₅ oxide", "family": "amorphous high-κ oxides", "design": {"base": "Hf", "second": "Y", "second_percent": 29, "third": "Al", "third_percent": 5, "fourth": null, "fourth_percent": 0, "nitrogen": 0}, "nominal_atomic_percent": {"Al": 1.77, "Hf": 23.32, "O": 64.66, "Y": 10.25}, "method": "One cell of this glass, which learned potentials quenched from the melt and DFT then relaxed. One cell's values scatter about the glass's. Springs kept the hot anions from pairing. So fast a quench leaves more disorder than a real glass has, and the composition may really crystallise or unmix. VASP then calculated the cells in r²SCAN+rVV10 at one k-point, without spin. A cell counts as relaxed if no force is over 0.15 eV/Å. A learned potential proposes how the ions follow a strain or a field, and directions in which it slides are pinned. That can leave one cell's modulus a fifth too high. The moduli are Voigt's averages, an upper bound. Neighbours are counted within 1.32 times the cation's usual distance to its three nearest anions, and their means are over the cations. The mean bond length averages each kind of bond's median. The formation energy is from the elements' crystals and molecules, whose runs had their own cutoff and k-meshes, with no correction. The electrons' responses are plain r²SCAN's. The spectrum is of independent electrons on a finer mesh, with the empty bands raised by HSE06's shift. Tauc's line is fitted where α is 30,000 to 200,000 per cm, and no gap is given where it ends well below the cells' lowest transitions. The index is at 633 nm, from ε∞ in a finite field, with that spectrum's dispersion.", "check_against_measurements": {"summary": "Against measurements on dense films and bulk glasses of oxides and oxynitrides, this method's mean error, and its root-mean-square error in a change, were: density 1% low and 5% (45 cases); Young's modulus 18% low and 21% (29 cases); index 1% high and 3% (34 cases); dielectric constant κ 3% low and 37% (76 cases); Tauc gap 13% low and 23% (31 cases, and 1 with no value). Over amorphous materials of all sorts, they were 1% high and 2% for 50 bond lengths, and 1% high and 13% for 53 coordination numbers. No formation energy or thermal conductivity was compared.", "properties": {"density": {"bar": "met", "least_change_taken_as_resolved": "12%"}, "Young's modulus": {"bar": "missed, with an error in a change of 21% (23% among films), against a bar of 11% and 64% for predicting no change", "least_change_taken_as_resolved": "26%"}, "refractive index": {"bar": "missed, with an error in a change of 4.1% among films, against a bar of 3.5% and 19% for predicting no change", "least_change_taken_as_resolved": "7%"}, "dielectric constant κ": {"bar": "missed, with an error in a change of 37% (45% among films), against a bar of 15% and 90% for predicting no change", "least_change_taken_as_resolved": "57%"}, "Tauc gap": {"bar": "missed, with an error in a change of 23%, against a bar of 9% and 39% for predicting no change", "least_change_taken_as_resolved": "26%"}, "mean bond length": {"bar": "missed, with an error in a change of 2.7% among films, against a bar of 2% and 22% for predicting no change", "least_change_taken_as_resolved": "4%"}, "mean coordination number": {"bar": "missed, with an error in a change of 13% (15% among films), against a bar of 10% and 69% for predicting no change", "least_change_taken_as_resolved": "17%"}}}, "atoms_in_the_cell": {"Al": 2, "Hf": 23, "O": 64, "Y": 10}, "density_g_per_cm3": 8.0, "youngs_modulus_gpa": 120.742, "mean_coordination": 6.286, "mean_bond_length_angstrom": 2.149, "formation_energy_ev_per_atom": -3.744, "static_dielectric_constant": 18.645, "refractive_index": 2.043, "tauc_gap_ev": 5.296, "bulk_modulus_gpa": 136.02, "shear_modulus_gpa": 44.651, "electronic_dielectric_constant": 4.056, "hse06_gap_between_levels_at_gamma_ev": 5.093, "failures": [], "structure_from_the_learned_potential": {"cubic_cell_side_angstrom": 10.818, "positions_angstrom": {"Al": [[9.121, 10.145, 4.644], [6.418, 0.503, 3.918]], "Hf": [[1.558, 1.952, 7.387], [6.184, 5.642, 10.126], [8.755, 6.399, 2.449], [3.158, 9.954, 2.982], [1.304, 1.597, 3.556], [10.785, 9.813, 1.654], [6.816, 8.657, 8.671], [2.951, 7.308, 1.002], [1.55, 9.823, 5.692], [9.26, 4.296, 0.074], [4.055, 2.971, 4.943], [7.347, 2.05, 6.304], [3.211, 7.922, 8.259], [7.207, 4.723, 4.879], [4.891, 5.587, 7.02], [9.726, 10.484, 8.366], [4.384, 10.338, 10.247], [1.456, 1.932, 10.611], [4.371, 2.511, 8.78], [5.438, 5.442, 2.399], [8.523, 5.351, 7.9], [5.797, 8.696, 1.768], [10.561, 4.407, 5.165]], "O": [[7.09, 6.164, 6.566], [5.959, 9.673, 3.609], [0.747, 1.024, 1.51], [7.957, 10.336, 9.279], [5.796, 3.751, 6.12], [4.414, 10.403, 1.43], [3.037, 0.893, 9.67], [3.571, 1.892, 6.94], [7.334, 4.821, 2.849], [6.637, 1.244, 2.376], [0.356, 3.576, 10.635], [2.529, 9.808, 7.401], [8.635, 8.464, 4.586], [8.718, 1.327, 7.648], [9.441, 8.489, 8.095], [6.187, 9.221, 10.709], [7.666, 6.842, 9.111], [1.251, 7.49, 8.676], [2.263, 3.272, 3.943], [10.269, 10.042, 6.083], [2.694, 2.885, 1.012], [8.492, 3.846, 6.483], [7.838, 0.425, 5.028], [3.373, 1.144, 3.273], [10.45, 9.864, 10.461], [10.288, 5.721, 6.898], [5.263, 7.019, 8.773], [9.865, 7.96, 1.612], [0.739, 3.591, 6.78], [3.458, 9.746, 4.932], [6.628, 9.236, 6.759], [3.252, 5.74, 2.437], [4.248, 7.471, 6.322], [3.116, 5.908, 8.046], [5.111, 6.831, 0.764], [7.76, 4.075, 9.324], [5.997, 1.589, 7.834], [1.27, 7.888, 5.434], [0.421, 1.073, 8.779], [5.384, 1.514, 10.337], [5.164, 4.349, 8.774], [5.523, 4.247, 0.731], [3.476, 4.738, 5.782], [7.651, 2.824, 4.424], [0.934, 5.522, 4.119], [5.508, 5.984, 4.469], [6.914, 7.347, 2.675], [9.973, 5.54, 9.413], [4.958, 3.627, 3.321], [1.206, 10.267, 3.595], [2.372, 3.175, 8.902], [9.491, 10.738, 2.992], [8.645, 2.428, 0.498], [10.469, 2.788, 3.841], [5.452, 1.3, 5.15], [1.489, 6.187, 0.365], [4.898, 9.585, 8.496], [7.948, 5.844, 0.599], [9.046, 5.753, 4.499], [4.046, 8.097, 2.742], [1.818, 8.881, 1.644], [1.372, 1.112, 5.562], [9.989, 4.863, 1.885], [3.321, 8.56, 10.246]], "Y": [[1.206, 5.131, 8.578], [8.652, 2.079, 2.655], [7.481, 1.658, 9.599], [2.895, 6.508, 4.616], [10.397, 7.649, 10.037], [1.428, 4.554, 1.979], [4.765, 2.228, 1.626], [10.019, 7.672, 6.059], [6.452, 7.966, 5.017], [4.668, 10.588, 6.603]]}}, "structure_relaxed_by_dft": {"cubic_cell_side_angstrom": 10.802, "positions_angstrom": {"Al": [[9.118, 10.143, 4.651], [6.421, 0.509, 3.915]], "Hf": [[1.554, 1.966, 7.375], [6.166, 5.637, 10.109], [8.736, 6.385, 2.445], [3.162, 9.944, 2.983], [1.287, 1.594, 3.558], [10.773, 9.794, 1.659], [6.827, 8.646, 8.669], [2.949, 7.298, 0.99], [1.56, 9.81, 5.685], [9.246, 4.292, 0.067], [4.035, 2.952, 4.938], [7.332, 2.045, 6.301], [3.209, 7.913, 8.235], [7.177, 4.697, 4.856], [4.89, 5.575, 7.002], [9.71, 10.475, 8.366], [4.381, 10.316, 10.226], [1.447, 1.916, 10.585], [4.364, 2.506, 8.772], [5.421, 5.428, 2.394], [8.501, 5.334, 7.88], [5.798, 8.688, 1.771], [10.533, 4.41, 5.164]], "O": [[7.064, 6.138, 6.557], [5.95, 9.666, 3.606], [0.758, 1.012, 1.509], [7.942, 10.332, 9.283], [5.779, 3.735, 6.107], [4.41, 10.388, 1.424], [3.028, 0.885, 9.653], [3.566, 1.899, 6.921], [7.325, 4.793, 2.827], [6.639, 1.229, 2.362], [0.358, 3.572, 10.618], [2.543, 9.805, 7.395], [8.636, 8.461, 4.575], [8.704, 1.33, 7.647], [9.388, 8.482, 8.091], [6.181, 9.197, 10.69], [7.659, 6.822, 9.091], [1.231, 7.499, 8.632], [2.25, 3.273, 3.92], [10.265, 10.039, 6.086], [2.694, 2.872, 1.001], [8.479, 3.833, 6.457], [7.818, 0.411, 5.046], [3.374, 1.15, 3.284], [10.444, 9.856, 10.448], [10.258, 5.716, 6.884], [5.259, 7.01, 8.765], [9.85, 7.946, 1.606], [0.732, 3.602, 6.77], [3.463, 9.733, 4.928], [6.635, 9.22, 6.75], [3.243, 5.732, 2.42], [4.248, 7.461, 6.317], [3.12, 5.898, 8.049], [5.103, 6.825, 0.762], [7.746, 4.063, 9.309], [5.981, 1.578, 7.823], [1.282, 7.872, 5.441], [0.421, 1.079, 8.77], [5.369, 1.51, 10.321], [5.167, 4.339, 8.745], [5.51, 4.237, 0.724], [3.467, 4.731, 5.769], [7.622, 2.801, 4.41], [0.925, 5.52, 4.109], [5.49, 5.969, 4.462], [6.899, 7.324, 2.688], [9.95, 5.53, 9.394], [4.954, 3.624, 3.324], [1.204, 10.241, 3.6], [2.371, 3.168, 8.889], [9.498, 10.743, 3.006], [8.647, 2.42, 0.489], [10.449, 2.796, 3.841], [5.446, 1.302, 5.138], [1.482, 6.185, 0.325], [4.901, 9.557, 8.482], [7.927, 5.847, 0.592], [9.011, 5.742, 4.486], [4.048, 8.086, 2.73], [1.817, 8.864, 1.645], [1.376, 1.113, 5.555], [9.969, 4.854, 1.879], [3.306, 8.547, 10.223]], "Y": [[1.211, 5.132, 8.59], [8.644, 2.101, 2.644], [7.463, 1.659, 9.602], [2.893, 6.496, 4.601], [10.37, 7.635, 10.026], [1.423, 4.54, 1.962], [4.755, 2.215, 1.627], [10.013, 7.668, 6.061], [6.446, 7.953, 5.013], [4.677, 10.569, 6.598]]}}, "run_times": ["melt and quench on the learned potential PET-MAD-S 1.6 (with VASP's single points, to correct its pressure), 6 runs (99 to 102 atoms): 6,917 to 8,078 s each on 4 vCPUs (AMD EPYC).", "r²SCAN+rVV10 relaxation in VASP, 6 runs (99 to 102 atoms): 327 to 789 s each on 16 vCPUs (AMD EPYC, Intel Xeon).", "r²SCAN response to a field in VASP, 4 runs (99 to 102 atoms): 877 to 1,920 s each on 16 vCPUs (AMD EPYC, Intel Xeon).", "r²SCAN+rVV10 force constants in VASP, 4 runs (99 to 102 atoms): 522 to 678 s each on 16 vCPUs (AMD EPYC).", "r²SCAN+rVV10 elastic constants in VASP, 5 runs (99 to 102 atoms): 1,190 to 2,556 s each on 16 vCPUs (AMD EPYC).", "HSE06 levels in VASP, 4 runs (99 to 102 atoms): 179 to 480 s each on 16 vCPUs (AMD EPYC, Intel Xeon).", "r²SCAN optical spectrum in VASP, 4 runs (99 to 102 atoms): 712 to 862 s each on 16 vCPUs (AMD EPYC, Intel Xeon).", "r²SCAN+rVV10 elastic constants in VASP, with no result: 1,196 s on 16 vCPUs (AMD EPYC)."]}